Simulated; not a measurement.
{"formula": "ZnMnF4", "space_group": "P2_1/c", "property": "magnetic ground state among collinear orders", "method": {"name": "r²SCAN+U (U = 1.7 eV on Mn)", "program": "dft", "known_error": "On oxides and halides with a U in our tests, it told rightly whether a magnet has a net moment or is an antiferromagnet in 158 of 184, missed measured ordered moments by 0.3 μB on average, and gave an order to 10 of 11 that really have none. Its competing phases and elements may have used one too. Put on one zero, their energies agreed within 0.13 meV per atom in nine of ten, but about one magnetic run in fifty ended in another state."}, "notes": ["The moments are spins alone, and a site's is that within a sphere whose radius is about 0.4 of its atom's shortest bond.", "In our tests on five chlorides and bromides, the gap in r²SCAN with a U was up to 1.5 eV too narrow. We have tested no fluoride, whose gap may be several eV too narrow."], "caution": "Some of these results are doubtful; see the notes after them.", "structure": {"cell": {"a": 5.746, "b": 4.818, "c": 5.751, "beta": 111.73}, "sites": [["Zn", "2a", 0, 0, 0], ["Mn", "2d", 0.5, 0, 0.5], ["F", "4e", 0.1423, 0.2031, 0.3387], ["F", "4e", 0.3416, 0.6808, 0.6387]], "relaxed_in": "r²SCAN+U (U = 1.7 eV on Mn)", "starting_structure": "a calculated one from the Alexandria database"}, "values": {"magnetic_order": "antiferromagnetic", "kind_of_order_is_decided_in_this_method": true, "net_moment_μB_per_formula_unit": 0.0, "site_moments_μB": {"Mn": [4.24, -4.24]}, "list_of_orders": [{"order": "the ground state's order (spins opposed in all of the Mn–Mn pairs at 3.75 Å, none at 4.82 Å and half at 5.75 Å)", "energy_meV_per_magnetic_atom": -9.2}, {"order": "spins opposed in all of the Mn–Mn pairs at 3.75 Å, none at 4.82 Å and none at 5.75 Å", "energy_meV_per_magnetic_atom": -8.7}, {"order": "spins opposed in half of the Mn–Mn pairs at 3.75 Å, all at 4.82 Å and half at 5.75 Å", "energy_meV_per_magnetic_atom": -4.7}, {"order": "spins opposed in half of the Mn–Mn pairs at 3.75 Å, all at 4.82 Å and all at 5.75 Å", "energy_meV_per_magnetic_atom": -4.6}, {"order": "parallel spins", "energy_meV_per_magnetic_atom": 0}]}, "ground_state": {"method": "r²SCAN+U", "program": "dft", "energy_above_hull_meV_per_atom": 3}, "notes_on_the_results": {"notes": ["By their coarse meshes of k-points, the list's energies can be several meV off.", "Spins are opposed in all of the Mn–Mn pairs at 3.75 Å and in none at 4.82 Å. The spins form alternating (1 0 −2) layers, 2.8 Å apart.", "This is the lowest state found from ten collinear starts. The list's distances and energies, per Mn, are from rougher runs with fewer k-points, on the structure relaxed from parallel spins. With the full k-points, and relaxed only where that promised a gain, this state lies 9.2 meV per Mn below parallel spins. Relaxing this order promised next to no gain, so its structure is the one to which the parallel start relaxed. The list leaves out further states, from −4.6 up."]}}